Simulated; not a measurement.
{"formula": "La2MgIr2Al", "space_group": "Ibam", "property": "Bader charges", "method": {"name": "r²SCAN, with Bader's analysis of the density", "program": "our DFT code", "known_error": "In our tests on over 100 crystals, our DFT code's and VASP's mean charges of an element differed by 0.01 e in the median, and by about 0.3 e at most, in perchlorates, where our DFT code's match a calculation with all the electrons."}, "notes": ["A Bader charge is not an oxidation state: in a salt it's usually smaller, and in an alloy it also counts how the atoms share the space.", "Our own script averages the atoms' charges, and gives any maximum of the density on a bond between two like atoms of a non-metal or metalloid to those atoms.", "Electrons between the atoms, as in an electride, count as an atom's unless the density has a maximum there.", "The values leave out spin–orbit coupling."], "values": {"mean_charges_e": {"La": 1.35, "Mg": 1.52, "Ir": -2.93, "Al": 1.63}, "mean_basin_volumes_Å3": {"La": 23.1, "Mg": 6.0, "Ir": 35.8, "Al": 8.4}}, "structure": {"cell": {"a": 5.847, "b": 15.353, "c": 5.891}, "sites": [["La", "8j", 0.2443, 0.1685, 0], ["Mg", "4a", 0, 0, 0.25], ["Ir", "8j", 0.2286, 0.3892, 0], ["Al", "4b", 0.5, 0, 0.25]], "relaxed_in": "r²SCAN", "starting_structure": "a calculated one from the Alexandria database"}, "ground_state": {"method": "r²SCAN", "program": "our DFT code", "energy_above_hull_meV_per_atom": 36, "magnetic_order": "none"}, "run_times": {"this_property": ["Our DFT code, r²SCAN single point with Bader charges (12 atoms, 432 k-points): 26 s on 16 vCPUs (Intel Xeon)."]}}